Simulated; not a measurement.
{"material": "amorphous Hf₃₁La₂₄Sr₂₄Al₂₁ oxide", "family": "amorphous high-κ oxides", "design": {"base": "Hf", "second": "Al", "second_percent": 21, "third": "Sr", "third_percent": 24, "fourth": "La", "fourth_percent": 24, "nitrogen": 0}, "nominal_atomic_percent": {"Al": 8.28, "Hf": 12.23, "La": 9.47, "O": 60.55, "Sr": 9.47}, "method": "The learned potential PET-MAD-S 1.6 cooled 6 melts of about 101 atoms (starting temperature 4200 to 4500 K) at 93 to 99 K/ps, with its pressure corrected to DFT's, to 45% of their starting temperature, and then to 300 K in a few ps. r²SCAN+rVV10 then relaxed each glass's atoms and volume at 0 K. Springs kept the hot anions from pairing. So fast a quench leaves more disorder than a real glass has, and the composition may really crystallise or unmix. VASP then calculated the cells in r²SCAN+rVV10 at one k-point, without spin. A learned potential proposes how the ions follow a strain or a field, and directions in which it slides are pinned. That can leave one cell's modulus a fifth too high. The moduli are Voigt's averages, an upper bound. Neighbours are counted within 1.32 times the cation's usual distance to its three nearest anions, and their means are over the cations. The mean bond length averages each kind of bond's median. The formation energy is from the elements' crystals and molecules, with no correction. The electrons' responses are plain r²SCAN's. The spectrum is of independent electrons on a finer mesh, with the empty bands raised by HSE06's shift. Tauc's line is fitted where α is 30,000 to 200,000 per cm, and no gap is given where it ends well below the cells' lowest transitions. The index is at 633 nm, from ε∞ in a finite field, with that spectrum's dispersion.", "check_against_measurements": {"summary": "Against measurements on dense films and bulk glasses of oxides and oxynitrides, this method's mean error, and its root-mean-square error in a change, were: density 1% low and 5% (45 cases); Young's modulus 18% low and 21% (29 cases); index 1% high and 3% (34 cases); dielectric constant κ 3% low and 37% (76 cases); Tauc gap 13% low and 23% (31 cases, and 1 with no value). Over amorphous materials of all sorts, they were 1% high and 2% for 50 bond lengths, and 1% high and 13% for 53 coordination numbers. No formation energy or thermal conductivity was compared.", "properties": {"density": {"bar": "met", "least_change_taken_as_resolved": "12%"}, "Young's modulus": {"bar": "missed, with an error in a change of 21% (23% among films), against a bar of 11% and 64% for predicting no change", "least_change_taken_as_resolved": "26%"}, "refractive index": {"bar": "missed, with an error in a change of 4.1% among films, against a bar of 3.5% and 19% for predicting no change", "least_change_taken_as_resolved": "7%"}, "dielectric constant κ": {"bar": "missed, with an error in a change of 37% (45% among films), against a bar of 15% and 90% for predicting no change", "least_change_taken_as_resolved": "57%"}, "Tauc gap": {"bar": "missed, with an error in a change of 23%, against a bar of 9% and 39% for predicting no change", "least_change_taken_as_resolved": "26%"}, "mean bond length": {"bar": "missed, with an error in a change of 2.7% among films, against a bar of 2% and 22% for predicting no change", "least_change_taken_as_resolved": "4%"}, "mean coordination number": {"bar": "missed, with an error in a change of 13% (15% among films), against a bar of 10% and 69% for predicting no change", "least_change_taken_as_resolved": "17%"}}}, "density_g_per_cm3": {"mean": 6.179, "standard_error": 0.029, "cells": 6}, "youngs_modulus_gpa": {"mean": 82.935, "standard_error": 4.883, "cells": 6}, "refractive_index": {"mean": 1.914, "standard_error": 0.007, "cells": 4}, "static_dielectric_constant": {"mean": 16.44, "standard_error": 0.469, "cells": 4}, "tauc_gap_ev": {"mean": 5.425, "standard_error": 0.114, "cells": 4}, "mean_coordination": {"mean": 5.904, "standard_error": 0.034, "cells": 6}, "mean_bond_length_angstrom": {"mean": 2.276, "standard_error": 0.006, "cells": 6}, "formation_energy_ev_per_atom": {"mean": -3.533, "standard_error": 0.005, "cells": 6}, "neighbours": {"Al": {"O": {"number": 4.1, "median_distance_angstrom": 1.766}}, "Hf": {"O": {"number": 5.851, "median_distance_angstrom": 2.08}}, "La": {"O": {"number": 6.586, "median_distance_angstrom": 2.465}}, "O": {"Al": {"number": 0.559, "median_distance_angstrom": 1.766}, "Hf": {"number": 1.18, "median_distance_angstrom": 2.08}, "La": {"number": 1.041, "median_distance_angstrom": 2.465}, "Sr": {"number": 1.065, "median_distance_angstrom": 2.573}}, "Sr": {"O": {"number": 6.86, "median_distance_angstrom": 2.573}}}, "spectrum": {"note": "Near and below the gap it includes the defect states that so fast a quench leaves.", "photon_energy_ev": [4.4, 4.9, 5.4, 5.9, 6.4, 6.9, 7.4, 7.9, 8.4], "epsilon_2": [0.0, 0.004, 0.061, 0.256, 0.829, 1.976, 3.225, 3.884, 4.096]}, "notes_on_the_results": {"remarks": ["HSE06's highest filled and lowest empty levels at Γ, which may be a defect's, lie 5.21, 4.88, 4.91, 4.76 eV apart in the cells. It puts the six levels on each side of the gap 1.14 eV further apart, on average, than r²SCAN does.", "Tauc's line is fitted to the cells' mean r²SCAN spectrum of independent electrons, raised by that much, where α is 30,000 to 200,000 cm⁻¹. α first reaches 10,000 cm⁻¹ at 5.50 eV and 100,000 cm⁻¹ at 6.35 eV.", "The cells' own indices are 1.923, 1.901, 1.905, 1.928, and those cells' mean density is 6.175 g/cm³."]}, "run_times": ["melt and quench on the learned potential PET-MAD-S 1.6, 6 runs (99 to 104 atoms): 7,711 to 14,585 s each on 4 vCPUs (AMD EPYC).", "r²SCAN+rVV10 relaxation in VASP, 6 runs (99 to 104 atoms): 375 to 3,462 s each on 16 vCPUs (AMD EPYC).", "r²SCAN response to a field in VASP, 4 runs (99 to 104 atoms): 1,702 to 3,296 s each on 16 vCPUs (AMD EPYC, Intel Xeon).", "r²SCAN+rVV10 force constants in VASP, 4 runs (99 to 104 atoms): 722 to 2,166 s each on 16 vCPUs (AMD EPYC, Intel Xeon).", "r²SCAN+rVV10 elastic constants in VASP, 6 runs (99 to 104 atoms): 1,193 to 5,064 s each on 16 vCPUs (AMD EPYC, Intel Xeon).", "HSE06 levels in VASP, 4 runs (99 to 104 atoms): 250 to 338 s each on 16 vCPUs (Intel Xeon).", "r²SCAN optical spectrum in VASP, 4 runs (99 to 104 atoms): 823 to 1,212 s each on 16 vCPUs (AMD EPYC, Intel Xeon).", "r²SCAN response to a field in VASP (again, by damped steps, as the Born charges had missed their sum rule) (101 atoms): 3,997 s on 16 vCPUs (AMD EPYC)."]}